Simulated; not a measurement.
{"formula": "PtScTaO6", "space_group": "P4_2nm", "property": "piezoelectric response", "method": {"name": "r²SCAN, from the Berry phases and stresses of strained cells, the Born charges and the vibrations at Γ, at 0 K", "program": "dft", "known_error": "In our tests of r²SCAN on three crystals like wurtzite, d₃₃ was 2 to 20% from the measured one, and a soft crystal's coefficients, or those whose electrons' and atoms' parts largely cancel, can be much further off."}, "notes": ["The coefficients are the independent ones of one domain, in Voigt's notation, with x along a and y in the plane of a and b. e is for a held strain, and d for a free crystal. Both change sign in the inverted crystal.", "The values leave out spin–orbit coupling.", "The remaining notes are on the crystal's structure and ground state.", "In our tests on compounds of Rh, Ir, Pd, Pt or Au with oxygen or a halogen, the gap in r²SCAN was typically 30 to 50% narrower than HSE06's, which may itself be too wide."], "structure": {"cell": {"a": 4.707, "c": 9.396}, "sites": [["Pt", "2a", 0, 0, 0], ["Sc", "2a", 0, 0, 0.3295], ["Ta", "2a", 0, 0, 0.6619], ["O", "4c", 0.1857, 0.1857, 0.8305], ["O", "4c", 0.1994, 0.1994, 0.1618], ["O", "4c", 0.1997, 0.1997, 0.5096]], "relaxed_in": "r²SCAN", "starting_structure": "a calculated one from the Alexandria database"}, "values": {"largest_longitudinal_e_C_per_m2": 0.5, "largest_longitudinal_d_pC_per_N": 2.0, "largest_shear_d_pC_per_N": 4.1, "size_of_hydrostatic_d_pC_per_N": 2.0, "largest_longitudinal_g_mV_m_per_N": 12.1, "largest_thickness_coupling_k2_percent": 0.5, "largest_shear_thickness_coupling_k2_percent": 1.0, "largest_clamped_film_e31f_C_per_m2": 0.61, "largest_harvesting_figure_GPa": 2.1, "e_C_per_m2": {"e15": -0.38, "e31": -0.57, "e33": 0.05}, "d_pC_per_N": {"d15": -4.1, "d31": -1.7, "d33": 1.5}, "elastic_constants_GPa": {"C11": 271, "C12": 206, "C13": 173, "C33": 443, "C44": 91.8, "C66": 212}}, "ground_state": {"method": "r²SCAN", "program": "dft", "energy_above_hull_meV_per_atom": 53, "magnetic_order": "none"}, "notes_on_the_results": {"notes": ["The longitudinal e is largest in size along any direction 55° from c, at −0.50 C/m². Of that, +0.09 comes from the electrons with the atoms held, and −0.59 from the atoms' shifts, to which the vibration at 560 cm⁻¹ (92% O, by kinetic energy) gives −0.32.", "A plate's most nearly longitudinal thickness vibration has a coupling k² of up to 0.5%, with the plate's normal along (x, y, z) = (0.87, 0.00, 0.48). Along it, the static permittivity with the cell held is 18.5, and the stiffness against stretching is 311 GPa. A shear thickness vibration's k² is up to 1.0%, with the normal along any direction normal to c. Its motion is along (x, y, z) = (0.00, 0.00, 1.00) if the normal lies along x, with an e of 0.38 C/m² in size and a stiffness at zero field of 91.8 GPa. The static permittivity along that normal is 18.0.", "In a film that its substrate holds in the plane, the transverse coefficient e₃₁,f, which is the charge on its faces for a stretch in the plane, is up to 0.61 C/m² in size, with the film's normal along (x, y, z) = (0.21, 0.21, 0.96). With that normal, e₃₁,f is −0.61 C/m² for a stretch along (x, y, z) = (0.71, −0.71, 0.00), against −0.33 for one across that. Of the −0.61, +0.09 comes from the electrons with the atoms held, and −0.70 from the atoms' shifts. The harvesting figure e₃₁,f²/ε is up to 2.1 GPa, with the normal along (x, y, z) = (0.22, 0.22, 0.95), where the film's relative permittivity is 20.2.", "In size, the largest longitudinal d is 2.0 pC/N, along any direction 59° from c. The largest voltage coefficient g of a plate with electrodes on its faces, which is d over the free crystal's permittivity, both along its normal, is 12.1 mV m/N, along any direction 60° from c. The largest shear coefficient of any cut is 4.1 pC/N in size, with the field along any direction normal to c, and the shear in a plane that contains the field. The hydrostatic coefficient, which is the polarisation that an equal pressure on all sides gives, is 2.0 pC/N in size. For a field along the polar axis, in whichever sense gives the larger result, the least of the three principal strain coefficients is −1.5 pC/N."]}, "run_times": {"this_property": ["r²SCAN DFPT Γ-point phonons, permittivity and Born charges with their ground state (18 atoms, 64 k-points, further k-points of its own for the field's response): 74 s on 16 vCPUs (Intel Xeon).", "r²SCAN single point with Berry-phase polarisation, 3 runs (18 atoms, 196 k-points): 51 to 76 s each on 4 vCPUs (Intel Xeon), summing to 3.3 min.", "r²SCAN single point with Berry-phase polarisation, 2 runs (18 atoms, 196 k-points): 10 to 19 s each on 16 vCPUs.", "Together these used 41 vCPU-minutes."]}}